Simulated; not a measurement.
{"formula": "ZrN", "space_group": "Fm-3m", "property": "relaxed structure and ground state", "method": {"name": "r²SCAN+D3", "program": "dft", "in_general": "The crystal is relaxed with density functional theory in a plane-wave PAW code, using r²SCAN+D3, with spin. That is r²SCAN, a meta-GGA functional, with the D3(BJ) correction for dispersion forces. DFT starts from a learned potential's guess (PET-MAD or PET-OMat) where that lies near the starting structure, and from the starting structure too where the guess goes far. A few collinear magnetic orders are tried wherever a moment survives, and the relaxation keeps the starting symmetry unless such an order lowers it. All this is at 0 K, for perfectly ordered crystals, without zero-point energy, spin–orbit coupling or a Hubbard U. D3 adds an attraction between pairs of atoms, whose strength goes by their elements and their numbers of neighbours. It is used with Becke–Johnson damping and without its three-body term. D4 has one, but its pair terms differ too, since they depend on charges and have other fitted numbers. In the binding between layers, chains or molecules, that difference outweighed the triples in about half of 38 crystals that we compared. For some elements the pairs' strength can change abruptly with the number of neighbours, which put steps of up to 75 meV per atom in the energies of their measured crystals as we scaled the cells. Such steps turned up with Cr, Mn, Fe, Co, Ni, Ge, Mo, Tc, Ru, Pd, In, Sn, W, Re, Tl and Pb, though seldom with some of them."}, "structure": {"cell": {"a": 4.57}, "sites": [["Zr", "4a", 0, 0, 0], ["N", "4b", 0.5, 0.5, 0.5]], "relaxed_in": "r²SCAN+D3", "starting_structure": "a measured one from the Crystallography Open Database", "before_relaxation": {"space_group": "Fm-3m", "cell": {"a": 4.578}, "sites": [["Zr", "4a", 0, 0, 0], ["N", "4b", 0.5, 0.5, 0.5]]}}, "values": {"volume_Å3_per_atom": 11.93, "density_g_per_cm3": 7.32, "formation_energy_eV_per_atom": -2.012, "band_gap_eV": 0.0, "magnetic_order": "none"}, "measured": ["Measured at an unlisted temperature: a = 4.578 Å (Monatshefte für Chemie 106, 1137, 1975; COD 1538058). The relaxed volume is 0.5% smaller."], "notes_on_the_results": {"notes": ["Relaxed ZrN: space group Fm-3m, 2 atoms in the primitive cell, 11.93 Å³ per atom, 7.32 g/cm³", "Neighbours: Zr has 6 N at 2.29 Å and 12 Zr at 3.23 Å [ZrN₆ octahedron]. N has 6 Zr at 2.29 Å.", "Formation energy: −2.012 eV per atom, from ω-Zr (space group P6/mmm; r²SCAN+D3 puts this form 16 meV per atom lower than hcp Zr) and N₂ molecules.", "Magnetism: no moments. No lower state came from starting with parallel spins.", "Band gap (r²SCAN+D3): none, so it is a metal. The density of states at the Fermi level, averaged over about 0.1 eV, is 0.32 per eV per atom."]}, "run_times": {"this_calculation": ["r²SCAN+D3 single point, 4 runs (2 atoms): from 1 s (7×7×7 k-mesh, spin-polarised) to 4 s (13×13×13 k-mesh, spin-polarised, light settings) on 4 vCPUs, summing to 7 s.", "r²SCAN+D3 relaxation, 2 runs (2 atoms): 4 s (15×15×15 k-mesh, 5 steps) and 10 s (21×21×21 k-mesh, 4 steps) on 4 vCPUs.", "r²SCAN+D3 single point with band energies (2 atoms, 12×12×12 k-mesh, bands at 256 k-points): 2 s on 4 vCPUs (Intel Xeon).", "s-dftd3, D3 dispersion energies at several volumes (2 atoms): 2 s on 4 vCPUs (AMD EPYC).", "Together these used 1.7 vCPU-minutes."]}}